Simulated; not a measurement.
{"formula": "LaRh", "space_group": "Cmcm", "property": "the formation energy and the cohesive energy", "method": {"name": "the RPA on formation and cohesion, starting from the crystal as relaxed in r²SCAN", "program": "VASP 6.6.1", "as_run": ["VASP calculated the energy by the RPA, with exact exchange, on r²SCAN's orbitals, for the structure that r²SCAN relaxed, and moved no atom."], "by_quantity": ["formation energy: RPA"], "in_general": "Exact exchange plus correlation in the random-phase approximation (RPA), on r²SCAN's orbitals, for the relaxed crystal, its elements and most free atoms, without vibrations. It takes metals and magnets. In our tests it missed 41 measured formation enthalpies by 0.05 eV per atom on average, and r²SCAN by 0.07. Twelve light insulators' cohesive energies were 0.1 to 0.4 eV per atom below the measurements in Goldzak et al. (2022). VASP gives the exchange and correlation energies. In a second check, our DFT code repeats them for the crystal and most elements, but no free atom. Our own scripts combine and extrapolate runs with several cutoffs, k-meshes, boxes and frozen cores.", "caveats": ["The error is judged from the changes with the k-mesh and from tests against a second program. It leaves out the RPA's own error.", "The RPA's orbitals, r²SCAN's and not PBEsol's, were chosen here partly because they matched measured energies and volumes slightly better, in tests that may have included this crystal."]}, "notes": ["VASP calculated the energy by the RPA, with exact exchange, on r²SCAN's orbitals, for the structure that r²SCAN relaxed, and moved no atom.", "The error is judged from the changes with the k-mesh and from tests against a second program. It leaves out the RPA's own error. Between two forms of one formula the elements cancel, which usually leaves an error of 0.01 to 0.025 eV per atom. The calculations went as far as 125 k-points for LaRh, with reduced cutoffs on the finest mesh."], "structure": {"cell": {"a": 3.972, "b": 11.518, "c": 4.13}, "sites": [["La", "4c", 0, 0.1383, 0.25], ["Rh", "4c", 0, 0.4118, 0.25]], "relaxed_in": "r²SCAN", "starting_structure": "a calculated one from the Materials Project"}, "values": {"formation_energy_by_the_RPA_in_eV_per_atom": -0.61, "cohesive_energy_by_the_RPA_in_eV_per_atom": null}, "notes_on_the_results": {"notes": ["Formation energy by the RPA: −0.61 ± 0.03 eV per atom, from double hcp La (space group P6_3/mmc) and fcc Rh (space group Fm-3m), whose energies were found beforehand. Solid La and Rh are as r²SCAN+rVV10 relaxed them.", "r²SCAN itself gives a formation energy of −0.768 eV per atom.", "There is no cohesive energy by the RPA, since this set-up has no energy for a free atom of La. r²SCAN itself gives a cohesive energy of 5.45 eV per atom."], "on_the_method": {"uncertainty_of_the_calculation": {"formation energy": "0.03 eV per atom"}}}, "run_times": {"this_calculation": ["Choice of k-meshes: 1 s on 4 vCPUs (Intel Xeon).", "VASP, r²SCAN ground state (4 atoms, 18×18×18 k-mesh): 10 min on 16 vCPUs (AMD EPYC).", "VASP, RPA@r²SCAN total energy with its ground state (4 atoms, 3×3×3 k-mesh, 460 eV cutoff, all bands, 307 eV response cutoff): 40 min on 32 vCPUs (AMD EPYC).", "VASP, RPA@r²SCAN total energy at reduced cutoffs with its ground state (4 atoms, 3×3×3 k-mesh, 380 eV cutoff, bands to 170 eV, 116 eV response cutoff): 2.7 min on 16 vCPUs (Intel Xeon).", "VASP, RPA@r²SCAN total energy at reduced cutoffs with its ground state, 2 runs (4 atoms, 380 eV cutoff, bands to 170 eV, 116 eV response cutoff): 8.2 min (4×4×4 k-mesh) and 13 min (5×5×5 k-mesh) on 32 vCPUs.", "Together these used 36 vCPU-hours."]}}